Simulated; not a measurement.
{"about": "The threshold displacement energy is the least kinetic energy that one atom of a crystal has to be given for a defect to be left behind. It decides which ions and electrons damage the crystal in plasma etching, ion implantation and electron microscopy, and it depends strongly on the direction of the kick.", "case": "Al, bonded to 4 Sb, in AlSb (zinc blende structure), kicked in one direction (random direction 5, along [0.27 −0.77 1], 48° from pointing at a bonded neighbour)", "series": ["Displacing Al, bonded to 4 Sb, in AlSb (zinc blende structure), as the kick's direction (indexed in cubic axes) changes", "Displacing an atom A, bonded to 4 X, in crystals AX of the zinc blende structure, with the kick's direction fixed (random direction 5, along [0.27 −0.77 1], 48° from pointing at a bonded neighbour), as the crystal changes"], "method": "Born–Oppenheimer molecular dynamics in r²SCAN, in VASP (plane waves to 300 eV, the PAW files Al, Sb, one mean-value k-point, no spin, and Gaussian smearing of 0.1 eV), in a cell of 144 atoms at the lattice constants of r²SCAN. One atom of the relaxed crystal is given the kick, and our own velocity Verlet integrator moves the atoms on VASP's forces. Friction on the half of the atoms that lie farthest from the kick stands in for the rest of the crystal. A trajectory ends once every atom is back on a site of its own element, though not necessarily its first one, or once the damage has stopped changing. What is left is then relaxed, and counts as damage if an atom is still out of place and the cell lies over 0.5 eV above the perfect one. The kick is raised in strides of 20%, or more while no atom gets far, and the first stride that leaves damage is halved. Where an atom first went over 1.8 bonds and came back, at under two thirds of the threshold, the kicks 9.5% on either side are tried too.", "limits": "The nuclei are classical and start at rest, with no thermal or zero-point motion, which would blur the threshold. The electrons stay in their lowest state without spin, so excited states and doping play no part. The cell as a whole is neutral, though a vacancy and an interstitial in it can take opposite charges. Damage counts as lasting if it's still there at the end, however small the barrier to its healing, so much of it may not survive at room temperature. A stronger kick doesn't always leave more damage, and a narrow window of damage can be missed between the kicks that were tried, or below them.", "tests_of_the_method": "The cell's size, the friction and the rules for ending a trajectory were tested without DFT, on 180 thresholds in eight classical models of Si, diamond, SiC, GaN, CdTe, quartz and MgO, against longer runs in cells of about 4,000 atoms with no friction, and with the damage relaxed in both. Of the thresholds for any damage, 60% were the same and 86% within 20%, but 8% differed by over a factor of 1.5, and those for a vacancy and an interstitial did about as well. In the same models a search in steps of 9.5% found a lower window of damage in a tenth of the cases, a median 30% lower. The PAW files' errors at short range are from two free atoms' energy in r²SCAN, in VASP at 400 eV, less that with all electrons, in PySCF. Of 24 relaxed vacancy–interstitial pairs that were drawn at random (in Al2O3, AlN, GaAs, Ge, MgO, Si3N4, SiC, SiGe, SiO2), and run for 0.5 ps at about 250 K, 24 lasted. ", "lab_check": "In tetrahedral semiconductors this method passed its check against measurements. It sets r²SCAN's least threshold for a vacancy and an interstitial, over 10 to 16 directions, against one study's least threshold for each atom, as measured by irradiation with electrons: Si in Si, 10.4 against 12.9 eV (−19%, Loferski and Rappaport, Phys. Rev. 111, 432 (1958)); Ge in Ge, 9.52 against 14.5 eV (−34%, Loferski and Rappaport, Phys. Rev. 111, 432 (1958)); C in diamond, 31.1 against 35 eV (−11%, Phys. Rev. B 14, 3690 (1976)); C in SiC (3C), 18 against 21 eV (−14%, Limoge, C. R. Physique 9, 370 (2008)); As in GaAs, 10.4 against 10 eV (+4%, Barry et al., IEEE Trans. Nucl. Sci. 37, 1726 (1990)); P in InP, 10.4 against 8 eV (+30%, Massarani and Bourgoin, Phys. Rev. B 34, 2470 (1986)); Ga in GaN, 23.7 against 19 eV (+25%, IEEE Trans. Nucl. Sci. (2002)). The median error is 19%, against a pass mark of 25%. Of the 13 pairs whose measured values differ by a factor of 1.5 or more, 11 are in the right order, against a mark of 80%, and the error in their log ratios is 32% of those ratios' size, against a mark of 50%. Our rule for an empty site was changed after InP's first results had been seen. That is 7 of the 14 atoms that were planned, and the rest were left out for their cost and their little use in chips. Indium in InP wasn't among them, as its two measurements disagree (3 to 4 eV, and 6.7), but our 10.4 eV is at least 55% over both, and with 6.7 the pairs' order would just miss its mark. Our damage may be among any element and has to last only a picosecond or less, whereas a measurement is put down to one element, and sees only defects that last far longer.", "crystal_in_r²SCAN": {"name": "AlSb (zinc blende structure)", "axes_in_which_directions_are_indexed_Å": {"a": [6.181, 0.0, 0.0], "b": [0.0, 6.181, 0.0], "c": [0.0, 0.0, 6.181]}, "volume_per_atom_Å³": 29.52, "masses_Da": {"Al": 26.98, "Sb": 121.76}, "shortest_distance_between_the_supercell's_images_Å": 18.0, "the_struck_atom's_bonds_Å": {"Sb": [2.68, 2.68, 2.68, 2.68]}, "the_struck_atom's_Bader_charge": 1.7, "mean_Bader_charges": {"Al": 1.7, "Sb": -1.7}}, "direction": {"name": "random direction 5, along [0.27 −0.77 1], 48° from pointing at a bonded neighbour", "unit_vector": [0.209, -0.595, 0.777], "atoms_near_its_line": [{"element": "Sb", "ahead_Å": 0.6, "aside_Å": 2.61}, {"element": "Sb", "ahead_Å": 1.8, "aside_Å": 1.98}, {"element": "Al", "ahead_Å": 4.24, "aside_Å": 1.07}, {"element": "Sb", "ahead_Å": 4.84, "aside_Å": 1.68}]}, "threshold_displacement_energy_in_r²SCAN": {"for_any_lasting_damage": {"eV": 9.52, "between_eV": [9.09, 9.95]}, "for_a_vacancy_and_an_interstitial": {"eV": 9.52, "between_eV": [9.09, 9.95]}, "about": "Each is the middle of the two kicks that it lies between. The second needs an empty site: one that is left over when as many sites as possible are each given an atom of their own, within 0.8 of their shortest bond, or 0.65 for an atom of another element that has a nearer site. The second is usually sought up to three times the first, or 153 eV. The first also counts switched bonds and swapped atoms, if they cost over 0.5 eV. Either counts damage among any of the crystal's elements, and not only the struck one."}, "kicks_tried_in_r²SCAN": [{"kick_eV": 6.91, "outcome": "no damage: the crystal healed", "farthest_move_of_the_struck_atom_Å": 3.62, "most_kinetic_energy_of_another_atom_eV": 0.8, "fs": 272, "steps": 79, "drift_in_energy_as_percent_of_the_kick": 0.4}, {"kick_eV": 8.29, "outcome": "no damage: the crystal healed", "farthest_move_of_the_struck_atom_Å": 5.63, "most_kinetic_energy_of_another_atom_eV": 0.8, "fs": 646, "steps": 165, "drift_in_energy_as_percent_of_the_kick": 0.0}, {"kick_eV": 9.09, "outcome": "no damage: the crystal healed", "farthest_move_of_the_struck_atom_Å": 5.77, "most_kinetic_energy_of_another_atom_eV": 0.9, "fs": 649, "steps": 163, "drift_in_energy_as_percent_of_the_kick": 0.2}, {"kick_eV": 9.95, "outcome": "damage (empty sites: 1 Al; atoms between sites or sharing one: 1 Al)", "farthest_move_of_the_struck_atom_Å": 5.87, "most_kinetic_energy_of_another_atom_eV": 0.6, "stored_energy_eV": 4.65, "fs": 776, "steps": 189, "drift_in_energy_as_percent_of_the_kick": -0.1}], "course_of_the_weakest_damaging_kick_in_r²SCAN": {"kick_eV": 9.95, "columns": ["fs", "the struck atom's distance from its site, Å", "its kinetic energy, eV", "the cell's potential energy, eV"], "rows": [[3.98, 0.33, 9.56, 0.4], [5.34, 0.45, 9.27, 0.68], [8.13, 0.67, 8.55, 1.4], [11.05, 0.89, 7.72, 2.2], [17.32, 1.33, 6.6, 3.14], [23.91, 1.76, 6.46, 3.02], [35.76, 2.5, 5.54, 3.79], [53.7, 3.44, 3.26, 5.8], [81.05, 4.45, 1.82, 6.66], [123.69, 5.79, 0.51, 7.23], [181.85, 5.18, 0.24, 7.82], [274.38, 4.78, 0.05, 7.34], [405.86, 4.59, 0.21, 7.05], [610.39, 4.92, 0.21, 6.52]], "highest_potential_energy": {"eV": 8.24, "as_percent_of_the_kick": 83, "fs": 167.2, "the_struck_atom's_distance_from_its_site_Å": 5.34}, "most_kinetic_energy_of_another_atom": {"element": "Sb", "eV": 0.63, "fs": 342.6}, "closest_approaches_Å": {"Al–Al": 2.44, "Al–Sb": 2.17, "Sb–Sb": 3.36}, "error_of_the_PAW_files_for_two_free_atoms_that_close_as_percent_of_the_kick": {"Al–Sb": 0.2}}, "what_it_leaves_in_r²SCAN": {"kick_eV": 9.95, "the_struck_atom_ends": "between sites, 5.2 Å from its start", "empty_sites": [{"element": "Al", "from_the_struck_atom's_site_Å": 0.0}], "atoms_out_of_place": 1, "those_atoms": [{"atom": "the struck Al (number 0)", "moved_Å": 5.25, "nearest_site": "Sb", "from_that_site_Å": 2.64, "from_the_nearest_empty_site_or_its_periodic_image_Å": 5.25, "neighbours_Å": [["Sb", 2.69], ["Sb", 2.7], ["Sb", 2.7], ["Sb", 2.75]]}], "atoms_that_took_a_like_atom's_site": 0, "stored_energy_eV": 4.65, "stored_as_percent_of_the_kick": 47}, "energies_by_method": {"about": "Single points in VASP, without spin, on the r²SCAN structures from the kick of 9.95 eV, each less the perfect cell's energy in the same method. They show how far the methods agree on the energies behind the threshold, and aren't thresholds themselves.", "potential_energy_of_its_highest_frame": {"r²SCAN": {"eV": 8.24}, "PBEsol": {"eV": 6.98, "percent_over_r²SCAN": -15.3}, "RPBE": {"eV": 7.2, "percent_over_r²SCAN": -12.7}, "HSE06": {"eV": 8.69, "percent_over_r²SCAN": 5.4}, "with_other_settings": {"r²SCAN on four k-points": {"eV": 8.25, "percent_over_r²SCAN": 0.0}, "r²SCAN at 500 eV, with the PAW files Al_GW, Sb_d_GW": {"eV": 8.25, "percent_over_r²SCAN": 0.1}}, "the_methods_agree_on_its_sign": true}, "energy_stored_in_the_relaxed_damage": {"r²SCAN": {"eV": 4.65}, "PBEsol": {"eV": 3.82, "percent_over_r²SCAN": -17.7}, "RPBE": {"eV": 3.89, "percent_over_r²SCAN": -16.3}, "HSE06": {"eV": 4.93, "percent_over_r²SCAN": 6.2}, "with_other_settings": {"r²SCAN on four k-points": {"eV": 4.67, "percent_over_r²SCAN": 0.4}, "r²SCAN at 500 eV, with the PAW files Al_GW, Sb_d_GW": {"eV": 4.65, "percent_over_r²SCAN": 0.1}}, "the_methods_agree_on_its_sign": true}, "spin": "In r²SCAN, a start from parallel moments on the atoms around the damage finds no lower state with spin."}, "projectiles_from_r²SCAN's_threshold_for_any_damage": {"about": "The least energy with which each could hand a free atom of this element 9.52 eV, in one head-on collision. These aren't a real ion's thresholds: it loses energy on its way in and pushes on several atoms at once, but in a compound can hand on more by way of another element's atom.", "ions_eV": {"H": 68.6, "He": 21.2, "B": 11.7, "F": 9.82, "Ar": 9.89, "As": 12.2, "Xe": 16.8}, "electron_keV": 106.0}, "structures": {"about": "Lengths are in Å, positions are Cartesian, and atoms are counted from 0.", "primitive_cell": {"symbols": ["Al", "Sb"], "cell": [[0.0, 3.0907, 3.0907], [3.0907, 0.0, 3.0907], [3.0907, 3.0907, 0.0]], "positions": [[0.0, 0.0, 0.0], [1.5453, 1.5453, 1.5453]]}, "struck_atom_of_the_primitive_cell": 0, "supercell_in_primitive_vectors": [[-5, 2, 2], [-2, 5, -1], [2, 1, -5]], "struck_atom_of_the_supercell": {"number": 0, "starts_at": [15.453, -12.363, -3.091]}, "supercell_after_the_kick_of_9.95_eV": {"symbols": ["Al", "Sb", "Al", "Sb", "Al", "Sb", "Al", "Sb", "Al", "Sb", "Al", "Sb", "Al", "Sb", "Al", "Sb", "Al", "Sb", "Al", "Sb", "Al", "Sb", "Al", "Sb", "Al", "Sb", "Al", "Sb", "Al", "Sb", "Al", "Sb", "Al", "Sb", "Al", "Sb", "Al", "Sb", "Al", "Sb", "Al", "Sb", "Al", "Sb", "Al", "Sb", "Al", "Sb", "Al", "Sb", "Al", "Sb", "Al", "Sb", "Al", "Sb", "Al", "Sb", "Al", "Sb", "Al", "Sb", "Al", "Sb", "Al", "Sb", "Al", "Sb", "Al", "Sb", "Al", "Sb", "Al", "Sb", "Al", "Sb", "Al", "Sb", "Al", "Sb", "Al", "Sb", "Al", "Sb", "Al", "Sb", "Al", "Sb", "Al", "Sb", "Al", "Sb", "Al", "Sb", "Al", "Sb", "Al", "Sb", "Al", "Sb", "Al", "Sb", "Al", "Sb", "Al", "Sb", "Al", "Sb", "Al", "Sb", "Al", "Sb", "Al", "Sb", "Al", "Sb", "Al", "Sb", "Al", "Sb", "Al", "Sb", "Al", "Sb", "Al", "Sb", "Al", "Sb", "Al", "Sb", "Al", "Sb", "Al", "Sb", "Al", "Sb", "Al", "Sb", "Al", "Sb", "Al", "Sb", "Al", "Sb"], "cell": [[12.3627, -9.272, -9.272], [12.3627, -9.272, 9.272], [-12.3627, -9.272, 9.272]], "positions": [[18.49, -15.39, -0.07], [16.8, -11.01, -1.74], [15.24, -15.37, -0.08], [16.95, -13.86, 1.54], [15.43, -18.54, 3.09], [16.97, -17.01, 4.65], [18.5, -15.41, 3.17], [20.1, -13.88, 4.66], [15.46, -21.63, 6.17], [16.99, -20.08, 7.73], [9.37, -9.34, -6.11], [10.84, -7.72, -4.62], [9.31, -12.36, -3.09], [10.86, -10.83, -1.55], [12.44, -9.36, -3.17], [13.92, -7.77, -1.56], [9.26, -15.45, 0.01], [10.81, -13.89, 1.53], [12.42, -12.47, -0.08], [13.89, -10.8, 1.47], [9.24, -18.55, 3.1], [10.8, -17.0, 4.63], [12.33, -15.45, 3.08], [13.89, -13.92, 4.64], [15.34, -12.25, 3.15], [17.01, -10.81, 4.64], [9.34, -21.52, 6.06], [10.81, -20.07, 7.74], [12.36, -18.53, 6.17], [13.9, -16.99, 7.73], [15.45, -15.44, 6.21], [16.99, -13.9, 7.75], [9.34, -24.68, 9.23], [10.83, -23.16, 10.83], [6.19, -9.26, -3.08], [7.74, -7.73, -1.53], [3.09, -15.45, 0.0], [4.64, -13.91, 1.55], [6.18, -12.36, 0.0], [7.73, -10.82, 1.54], [9.3, -9.3, -0.02], [10.83, -7.73, 1.53], [3.02, -18.62, 3.16], [4.64, -17.06, 4.65], [6.16, -15.48, 3.12], [7.72, -13.92, 4.64], [9.27, -12.37, 3.09], [10.82, -10.82, 4.62], [12.37, -9.28, 3.07], [13.91, -7.73, 4.62], [6.1, -18.62, 6.29], [7.71, -17.0, 7.72], [9.26, -15.46, 6.19], [10.82, -13.9, 7.72], [12.36, -12.34, 6.19], [13.92, -10.82, 7.74], [6.11, -21.43, 9.2], [7.74, -20.08, 10.84], [9.26, -18.51, 9.28], [10.83, -16.99, 10.82], [0.01, -12.35, -0.01], [1.55, -10.81, 1.56], [3.09, -9.26, 0.01], [4.62, -7.71, 1.55], [6.19, -6.19, 0.01], [7.71, -4.62, 1.54], [0.02, -15.47, 3.08], [1.55, -13.92, 4.64], [3.09, -12.38, 3.08], [4.65, -10.82, 4.62], [6.18, -9.27, 3.06], [7.73, -7.73, 4.61], [3.09, -15.5, 6.17], [4.63, -13.92, 7.72], [6.18, -12.38, 6.18], [7.74, -10.82, 7.7], [9.28, -9.27, 6.15], [10.83, -7.74, 7.71], [3.19, -18.61, 9.19], [4.62, -17.0, 10.8], [6.18, -15.46, 9.27], [7.74, -13.91, 10.81], [9.27, -12.36, 9.27], [10.84, -10.83, 10.81], [6.18, -18.51, 12.35], [7.73, -16.98, 13.9], [0.01, -6.15, 0.02], [1.55, -4.64, 1.58], [3.09, -3.09, 0.04], [4.63, -1.55, 1.59], [-3.08, -12.34, 3.1], [-1.53, -10.8, 4.65], [0.01, -9.25, 3.1], [1.52, -7.66, 4.63], [3.18, -6.11, 3.16], [4.42, -4.43, 4.81], [-3.09, -15.46, 6.19], [-1.54, -13.91, 7.73], [0.0, -12.37, 6.18], [1.53, -10.82, 7.76], [2.97, -9.34, 6.07], [4.58, -7.72, 7.68], [6.1, -6.11, 5.96], [7.72, -4.59, 7.67], [0.03, -15.48, 9.24], [1.54, -13.92, 10.81], [3.09, -12.38, 9.26], [4.62, -10.83, 10.83], [6.14, -9.33, 9.23], [7.71, -7.7, 10.8], [3.1, -15.46, 12.35], [4.64, -13.91, 13.91], [6.19, -12.38, 12.36], [7.71, -10.82, 13.91], [3.09, -18.53, 15.46], [4.65, -17.0, 17.01], [0.02, 0.01, 0.01], [1.57, 1.54, 1.55], [-3.06, -6.16, 3.11], [-1.51, -4.63, 4.64], [0.07, -3.03, 3.17], [1.7, -1.7, 4.78], [-6.19, -12.35, 6.21], [-4.64, -10.8, 7.73], [-3.09, -9.26, 6.19], [-1.55, -7.71, 7.72], [0.05, -6.1, 6.29], [1.72, -4.43, 7.52], [-3.1, -12.37, 9.27], [-1.57, -10.82, 10.83], [-0.04, -9.26, 9.28], [1.52, -7.73, 10.83], [-3.1, -15.46, 12.32], [-1.55, -13.94, 13.89], [0.0, -12.37, 12.35], [1.53, -10.82, 13.91], [0.01, -15.45, 15.45], [1.55, -13.9, 16.99], [-6.18, -6.18, 6.19], [-4.63, -4.62, 7.72], [-6.2, -9.29, 9.31], [-4.65, -7.72, 10.83], [-6.27, -12.47, 12.42], [-4.72, -10.81, 13.89]]}}, "run_times": ["r²SCAN relaxation of the crystal's own cell in VASP (2 atoms): 74 s on 16 vCPUs (Intel Xeon).", "r²SCAN relaxation in VASP (144 atoms): 1,142 s on 32 vCPUs (AMD EPYC).", "a leg of a r²SCAN trajectory in VASP, 8 runs (144 atoms): 838 to 3,685 s each on 32 vCPUs (AMD EPYC, Intel Xeon).", "r²SCAN relaxation after a trajectory, in VASP (144 atoms): 436 s on 32 vCPUs (AMD EPYC).", "single points in VASP (r²SCAN, PBEsol, RPBE), 3 runs (144 atoms): 118 to 276 s each on 32 vCPUs (AMD EPYC).", "single point in VASP (r²SCAN), 7 runs (144 atoms): 306 to 1,613 s each on 32 vCPUs (AMD EPYC, Intel Xeon).", "single points in VASP (r²SCAN, HSE06), 3 runs (144 atoms): 1,306 to 1,556 s each on 32 vCPUs (AMD EPYC, Intel Xeon).", "r²SCAN single point in VASP, with Bader's charges by critic2 (144 atoms): 187 s on 32 vCPUs (AMD EPYC)."]}